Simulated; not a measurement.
{"material": "Hf0.5Zr0.5O2 with Ce on 6.25% of the cation sites, as a (111) film at +1% biaxial strain", "wanted": "its permittivity, stiffness and piezoelectric constants", "series": ["Hf0.5Zr0.5O2 with 2 X on cation sites, in a cell of 32 formula units, as a (111) film at +1% strain: the element X changes", "Hf0.5Zr0.5O2 with 2 Ce on cation sites, in a cell of 32 formula units, as a (111) film: the strain changes", "Fluorite oxides with 2 Ce on cation sites, in a cell of 32 formula units, as a (111) film at +1% strain: the host changes"], "method": "Plane-wave PAW DFT in our DFT code, at 0 K, in a neutral periodic cell of 32 formula units, Hf15Zr15Ce2O64, with a smooth cutoff centred at 570 eV (510 in HSE06). Structures were searched with the learned potential PET-MAD, and relaxed on the forces of r²SCAN+rVV10. The cations are in one fixed quasi-random arrangement. The search for the tetragonal phase leans against forms in which Hf and Zr lose their eighth bond, so such a form can lie lower. The film is a bulk cell with no surfaces, whose plane is held at this strain from the same composition's stress-free polar phase (positive is tensile). It can stretch and shear out of that plane. The other phases are clamped to that plane, each in the lowest of the orientations that fit it best. One that wasn't found may last in an orientation that fits less well. Values in r²SCAN, PBEsol and LDA are each relaxed again in that functional, on its own lattice. Gaps are between the last filled and the first empty level on four k-points that include Γ, after a search for lower electronic states, and HSE06's are on the r²SCAN+rVV10 structures. Optical permittivities and Born charges are by perturbation theory, on k-points that our DFT code refines. The ions' harmonic response, the stiffness and the Berry phases are by finite differences on the k-point (¼, ¼, ¼).", "definitions": "Permittivities are relative and at fixed strain, stiffnesses are at fixed field, and piezoelectric constants are the proper ones. All are those of one domain, with no part from moving walls, hopping defects or a change of phase. Axes 1, 2 and 3 are x, y and z, which lie along or near each cell's a, b and c. In the polar phase a is the long axis, and c points along the polarisation as counted from the fluorite structure. The tetragonal phase has a cell like the fluorite's, and its fourfold axis is that of its largest shift, which is usually a. d33f is along the normal of the film, with the plane across it clamped. A mean is a third of the trace. Stiffnesses are the slopes of the stress in the strained state, and C13 is that of σ3. The effective polar frequency is that at which one vibration with all the Born charges' strength would give the ions' part of the permittivity. The shifts are means along axis 3, for a field or a strain along it, and linearity is tested only there. Coordinations are Hoppe's effective ones.", "known_errors": ["Mean errors of r²SCAN+rVV10 against measurements at room temperature, with marks that were set beforehand: monoclinic and polar fluorites' static permittivity, 17% on 4 values (mark 25%); bulk yttria-stabilised zirconia's static permittivity, 21% on 4 values (mark 20%) and 44% on 1 change with doping, which misses; doped tetragonal and cubic films' static permittivity, 41% on 6 values (mark 25%), which misses; yttria-stabilised zirconia's optical permittivity, 9% on 1 value (mark 10%).", "For HfO2 and its alloys alone, the sizes were off by these amounts: static permittivity −31 to +145% (8 values).", "For ZrO2 and its alloys alone, the sizes were off by these amounts: static permittivity −11 to +27% (6 values); optical permittivity +9% (1 value).", "Laboratories differ by up to about half on these permittivities. Stiffnesses, piezoelectric constants, strained films and uncompensated vacancies weren't checked against measurements.", "Against denser k-meshes, in one or two doped cells, the semilocal permittivities, stiffnesses and e33 moved by 0.2% at most, and the shears' e by under 2%, but the one k-point splits tetragonal HfO2's two equal principal values by up to 6%.", "In 16 polar cells VASP, along our DFT code's patterns of shifts, differed on average by 2.9% in the ions' part of ε33, 3.7% in e33 and 0.6% in C33.", "In 3 doped hafnias, the standard deviation between two or three quasi-random arrangements was 0 to 2% in the monoclinic phase's mean static permittivity, 1 to 5% in the polar one's, 18 to 39% in the tetragonal one's and 7 to 43% in e33.", "In 5 doped zirconias, the standard deviation between two or three quasi-random arrangements was 0 to 1% in the monoclinic phase's mean static permittivity, 1 to 10% in the polar one's, 2 to 7% in the tetragonal one's and 3 to 32% in e33."], "doubts": ["Some of these results are doubtful; see the notes after them."], "phases": {"polar orthorhombic (Pca2₁)": {"mean_static_permittivity": {"r²SCAN+rVV10": 25.2, "r²SCAN": 26.1, "PBEsol": 26.7, "LDA": 25.0}, "static_permittivity_normal_to_the_film": {"r²SCAN+rVV10": 24.6, "r²SCAN": 25.5, "PBEsol": 26.0, "LDA": 24.4}, "static_permittivity_11_22_33": {"r²SCAN+rVV10": [21.6, 27.2, 26.8], "r²SCAN": [22.1, 28.4, 27.8], "PBEsol": [23.0, 29.3, 27.8], "LDA": [21.8, 27.3, 26.0]}, "mean_optical_permittivity": {"r²SCAN+rVV10": 5.03, "r²SCAN": 5.01, "PBEsol": 5.49, "LDA": 5.5}, "e33_C_per_m2": {"r²SCAN+rVV10": -1.48, "r²SCAN": -1.36, "PBEsol": -1.38, "LDA": -1.52}, "e31_C_per_m2": {"r²SCAN+rVV10": -1.89, "r²SCAN": -2.25, "PBEsol": -1.79, "LDA": -1.36}, "e32_C_per_m2": {"r²SCAN+rVV10": -1.7, "r²SCAN": -1.73, "PBEsol": -1.61, "LDA": -1.51}, "e15_C_per_m2": {"r²SCAN+rVV10": -0.27, "r²SCAN": -0.34, "PBEsol": -0.26, "LDA": -0.16}, "e24_C_per_m2": {"r²SCAN+rVV10": 0.68, "r²SCAN": 0.67, "PBEsol": 0.73, "LDA": 0.76}, "d33f_pm_per_V": {"r²SCAN+rVV10": -2.22, "r²SCAN": -2.49, "PBEsol": -2.01, "LDA": -1.61}, "C11_C22_C33_GPa": {"r²SCAN+rVV10": [347, 386, 377], "r²SCAN": [318, 383, 379], "PBEsol": [335, 372, 364], "LDA": [376, 392, 379]}, "C23_C13_C12_GPa": {"r²SCAN+rVV10": [126, 102, 134], "r²SCAN": [124, 91, 121], "PBEsol": [124, 103, 132], "LDA": [133, 121, 152]}, "C44_C55_C66_GPa": {"r²SCAN+rVV10": [87, 81, 119], "r²SCAN": [85, 74, 113], "PBEsol": [80, 75, 112], "LDA": [85, 84, 122]}, "gap_eV": {"r²SCAN+rVV10": 2.33, "r²SCAN": 2.29, "PBEsol": 2.05, "LDA": 2.11, "HSE06": 3.94}, "lattice_constants_A": {"r²SCAN+rVV10": [5.29, 5.092, 5.11], "r²SCAN": [5.307, 5.103, 5.125], "PBEsol": [5.28, 5.086, 5.103], "LDA": [5.233, 5.05, 5.062]}, "what_explains_them_in_r²SCAN+rVV10": {"angles_deg": [90.6, 90.7, 90.6], "volume_per_cation_site_A3": 34.41, "density_g_per_cm3": 8.068, "by_element": {"Ce": {"coordination": 6.7, "bond_A": 2.269, "bader_charge_e": 2.41, "mean_born_charge_e": 5.48, "shift_against_O_pm_per_MV_per_cm": 1.15, "shift_against_O_pm_per_percent_of_strain": -1.72}, "Hf": {"coordination": 6.7, "bond_A": 2.142, "bader_charge_e": 2.73, "mean_born_charge_e": 5.28, "shift_against_O_pm_per_MV_per_cm": 0.84, "shift_against_O_pm_per_percent_of_strain": -1.03}, "Zr": {"coordination": 6.7, "bond_A": 2.153, "bader_charge_e": 2.69, "mean_born_charge_e": 5.36, "shift_against_O_pm_per_MV_per_cm": 0.91, "shift_against_O_pm_per_percent_of_strain": -1.09}, "O": {"coordination": 3.4, "bond_A": 2.152, "bader_charge_e": -1.35, "mean_born_charge_e": -2.66}}, "mean_stress_in_the_plane_GPa": 3.8, "anions'_mean_polar_shift_A": 0.271, "effective_polar_frequency_per_cm": 291, "ions'_part_of_the_permittivity_33": {"linear": 21.8, "between fields of ±1 MV/cm": 21.8}, "with_the_ions_clamped": {"e33_C_per_m2": 0.64, "C33_GPa": 420}, "ions'_part_of_e33_C_per_m2": {"linear": -2.11, "between strains of ±0.5%": -2.11}}}, "tetragonal (P4₂/nmc)": {"orientation": "It has its fourfold axis at about 55° to the film's normal.", "mean_static_permittivity": {"r²SCAN+rVV10": 79.7, "r²SCAN": 37.5, "PBEsol": 82.1, "LDA": 51.7}, "static_permittivity_normal_to_the_film": {"r²SCAN+rVV10": 43.8, "r²SCAN": 37.8, "PBEsol": 44.9, "LDA": 37.9}, "static_permittivity's_principal_values": {"r²SCAN+rVV10": [18.8, 61.4, 158.7], "r²SCAN": [20.1, 43.8, 48.6], "PBEsol": [20.1, 62.9, 163.4], "LDA": [20.4, 52.5, 82.3]}, "mean_optical_permittivity": {"r²SCAN+rVV10": 5.06, "r²SCAN": 5.01, "PBEsol": 5.53, "LDA": 5.56}, "gap_eV": {"r²SCAN+rVV10": 2.7, "r²SCAN": 2.54, "PBEsol": 2.4, "LDA": 2.47, "HSE06": 4.23}, "lattice_constants_A": {"r²SCAN+rVV10": [5.231, 5.1, 5.105], "r²SCAN": [5.254, 5.116, 5.11], "PBEsol": [5.215, 5.093, 5.098], "LDA": [5.156, 5.054, 5.061]}, "share_of_Hf_and_Zr_with_eight_bonds_of_those_that_vacancies_allow": {"r²SCAN+rVV10": 1.0, "r²SCAN": 0.5, "PBEsol": 1.0, "LDA": 1.0}, "what_explains_them_in_r²SCAN+rVV10": {"angles_deg": [90.6, 91.4, 91.2], "volume_per_cation_site_A3": 34.03, "density_g_per_cm3": 8.158, "by_element": {"Ce": {"coordination": 7.5, "bond_A": 2.295, "bader_charge_e": 2.42, "mean_born_charge_e": 5.38, "shift_against_O_pm_per_MV_per_cm": 2.72}, "Hf": {"coordination": 6.4, "bond_A": 2.138, "bader_charge_e": 2.74, "mean_born_charge_e": 5.33, "shift_against_O_pm_per_MV_per_cm": 4.75}, "Zr": {"coordination": 6.5, "bond_A": 2.155, "bader_charge_e": 2.7, "mean_born_charge_e": 5.41, "shift_against_O_pm_per_MV_per_cm": 4.01}, "O": {"coordination": 3.3, "bond_A": 2.155, "bader_charge_e": -1.35, "mean_born_charge_e": -2.69}}, "mean_stress_in_the_plane_GPa": 2.3, "anions'_mean_tetragonal_shift_along_a_b_c_A": [0.27, 0.0, 0.04], "effective_polar_frequency_per_cm": 152, "ions'_part_of_the_permittivity_33": {"linear": 105.1, "between fields of ±1 MV/cm": 101.8}}}, "monoclinic (P2₁/c)": {"orientation": "It has its long axis (when stress-free) at about 55° to the film's normal, its twofold axis at about 55° to the film's normal and the normal within its obtuse angle.", "mean_static_permittivity": {"r²SCAN+rVV10": 21.0, "r²SCAN": 21.3, "PBEsol": 21.8, "LDA": 20.7}, "static_permittivity_normal_to_the_film": {"r²SCAN+rVV10": 22.2, "r²SCAN": 22.6, "PBEsol": 23.0, "LDA": 21.7}, "static_permittivity's_principal_values": {"r²SCAN+rVV10": [18.7, 21.3, 22.8], "r²SCAN": [18.6, 22.0, 23.2], "PBEsol": [19.0, 22.4, 23.9], "LDA": [18.5, 21.0, 22.6]}, "mean_optical_permittivity": {"r²SCAN+rVV10": 5.04, "r²SCAN": 5.01, "PBEsol": 5.49, "LDA": 5.5}, "gap_eV": {"r²SCAN+rVV10": 2.62, "r²SCAN": 2.6, "PBEsol": 2.33, "LDA": 2.36, "HSE06": 4.27}, "lattice_constants_A": {"r²SCAN+rVV10": [5.105, 5.32, 4.964], "r²SCAN": [5.126, 5.332, 4.976], "PBEsol": [5.097, 5.317, 4.953], "LDA": [5.047, 5.279, 4.916]}, "what_explains_them_in_r²SCAN+rVV10": {"angles_deg": [89.6, 94.6, 90.2], "volume_per_cation_site_A3": 33.6, "density_g_per_cm3": 8.262, "by_element": {"Ce": {"coordination": 6.6, "bond_A": 2.245, "bader_charge_e": 2.4, "mean_born_charge_e": 5.61, "shift_against_O_pm_per_MV_per_cm": 0.6}, "Hf": {"coordination": 6.7, "bond_A": 2.125, "bader_charge_e": 2.72, "mean_born_charge_e": 5.24, "shift_against_O_pm_per_MV_per_cm": 0.56}, "Zr": {"coordination": 6.7, "bond_A": 2.137, "bader_charge_e": 2.68, "mean_born_charge_e": 5.3, "shift_against_O_pm_per_MV_per_cm": 0.59}, "O": {"coordination": 3.3, "bond_A": 2.132, "bader_charge_e": -1.34, "mean_born_charge_e": -2.65}}, "mean_stress_in_the_plane_GPa": -4.8, "effective_polar_frequency_per_cm": 332, "ions'_part_of_the_permittivity_33": {"linear": 16.6, "between fields of ±1 MV/cm": 16.6}}}}, "changes": {"from": "Hf0.5Zr0.5O2 with Ce on 6.25% of the cation sites, as a (111) film at 0% biaxial strain", "the polar phase's static permittivity normal to the film": {"r²SCAN+rVV10": 0.3, "r²SCAN": 0.4, "PBEsol": 0.3, "LDA": 0.2, "methods_agree_on_the_sign": "too close to tell"}, "the polar phase's e33, in C/m²": {"r²SCAN+rVV10": 0.08, "r²SCAN": 0.03, "PBEsol": 0.08, "LDA": 0.13, "methods_agree_on_the_sign": "yes"}, "the polar phase's d33 with its plane clamped, in pm/V": {"r²SCAN+rVV10": 0.42, "r²SCAN": 0.42, "PBEsol": 0.48, "LDA": 0.51, "methods_agree_on_the_sign": "yes"}, "the tetragonal phase's static permittivity normal to the film, with its fourfold axis at about 55° to the film's normal": {"r²SCAN+rVV10": -22.2, "r²SCAN": -50.7, "PBEsol": -21.0, "LDA": -8.6, "methods_agree_on_the_sign": "yes"}}, "r²SCAN+rVV10_structure_of_the_polar_phase": {"cell_A": [[10.58, -0.051, -0.063], [-0.066, 10.184, -0.063], [-0.066, -0.051, 10.221]], "fractional_positions": {"Ce": "0.9895 0.9981 0.9950; 0.7595 0.4983 0.7456", "Hf": "0.9844 0.9893 0.5005; 0.0176 0.7577 0.2486; 0.9856 0.4897 0.4964; 0.0162 0.2616 0.7478; 0.7342 0.7593 0.4977; 0.7334 0.2539 0.4972; 0.5143 0.7598 0.7520; 0.5151 0.7576 0.2488; 0.4835 0.4913 0.0013; 0.4835 0.4891 0.5005; 0.5131 0.2548 0.7493; 0.2670 0.9918 0.2516; 0.2370 0.7550 0.0005; 0.2350 0.7572 0.4996; 0.2358 0.2619 0.0020", "Zr": "0.0174 0.7557 0.7454; 0.9863 0.4896 0.0029; 0.0147 0.2599 0.2535; 0.7617 0.9927 0.7465; 0.7664 0.9911 0.2537; 0.7345 0.7607 0.0056; 0.7658 0.4935 0.2503; 0.7331 0.2601 0.0005; 0.4834 0.9918 0.0022; 0.4834 0.9885 0.5010; 0.5142 0.2579 0.2495; 0.2653 0.9910 0.7514; 0.2672 0.4920 0.7500; 0.2672 0.4939 0.2525; 0.2346 0.2552 0.5007", "O": "0.8611 0.8567 0.8714; 0.8845 0.8551 0.6230; 0.8662 0.8552 0.3762; 0.8813 0.8519 0.1303; 0.9388 0.5939 0.8248; 0.8254 0.5942 0.5564; 0.9380 0.5888 0.3164; 0.8163 0.5893 0.0672; 0.8717 0.3492 0.8774; 0.8865 0.3527 0.6193; 0.8634 0.3567 0.3750; 0.8848 0.3590 0.1275; 0.9275 0.0934 0.8041; 0.8141 0.0857 0.5608; 0.9355 0.0901 0.3219; 0.8127 0.0959 0.0773; 0.6121 0.8983 0.8756; 0.6324 0.8874 0.6245; 0.6144 0.8905 0.3766; 0.6332 0.8948 0.1276; 0.6780 0.6699 0.8290; 0.5769 0.6484 0.5814; 0.6837 0.6609 0.3205; 0.5676 0.6580 0.0753; 0.6070 0.3872 0.8783; 0.6281 0.3825 0.6190; 0.6146 0.3931 0.3747; 0.6338 0.3950 0.1247; 0.6806 0.1596 0.8200; 0.5686 0.1521 0.5746; 0.6815 0.1584 0.3217; 0.5655 0.1600 0.0722; 0.3658 0.8546 0.8750; 0.3843 0.8535 0.6246; 0.3634 0.8555 0.3740; 0.3863 0.8570 0.1256; 0.4359 0.5909 0.8243; 0.3210 0.5912 0.5700; 0.4359 0.5929 0.3254; 0.3201 0.5919 0.0730; 0.3629 0.3557 0.8743; 0.3850 0.3552 0.6247; 0.3648 0.3572 0.3748; 0.3850 0.3580 0.1242; 0.4294 0.0921 0.8233; 0.3176 0.0900 0.5739; 0.4331 0.0906 0.3233; 0.3142 0.0923 0.0741; 0.1220 0.8840 0.8700; 0.1350 0.8923 0.6220; 0.1147 0.8929 0.3755; 0.1424 0.8863 0.1290; 0.1861 0.6552 0.8224; 0.0724 0.6553 0.5708; 0.1839 0.6589 0.3228; 0.0692 0.6601 0.0714; 0.1174 0.3920 0.8760; 0.1341 0.3918 0.6252; 0.1160 0.3931 0.3766; 0.1371 0.3983 0.1262; 0.1750 0.1519 0.8305; 0.0684 0.1568 0.5724; 0.1834 0.1571 0.3228; 0.0704 0.1724 0.0776"}}, "notes_on_the_results": {"doubts": ["In r²SCAN the tetragonal cell has distorted with the cell's own period, and only 50% of the Hf and Zr that could have eight bonds keep them. That can halve its permittivity. The other methods are in a less distorted form.", "The methods disagree widely on the tetragonal phase's mean static permittivity: from 37.5 to 82.1.", "The tetragonal phase's atoms moved further after its cell was relaxed, which leaves a stress of 0.3 GPa in r²SCAN."]}, "run_times": ["one phase's search with PET-MAD, and its r²SCAN+rVV10 relaxations in our DFT code, 6 runs (96 atoms): 213 to 394 s each on 4 vCPUs (AMD EPYC).", "one phase's r²SCAN+rVV10 relaxations in our DFT code as a clamped film, with starts and steps from PET-MAD, 3 runs (96 atoms): 198 to 1,278 s each on 8 vCPUs (Intel Xeon).", "r²SCAN+rVV10 relaxations and responses to fields and strains, for 3 phases, in our DFT code (96 atoms): 10,194 s on 8 vCPUs (Intel Xeon).", "the phases relaxed again in r²SCAN, in our DFT code, with steps from PET-MAD (96 atoms): 273 s on 8 vCPUs (AMD EPYC).", "r²SCAN relaxations and responses to fields and strains, for 3 phases, in our DFT code (96 atoms): 11,998 s on 8 vCPUs (Intel Xeon).", "the phases relaxed again in PBEsol, in our DFT code, with steps from PET-MAD (96 atoms): 273 s on 8 vCPUs (Intel Xeon).", "PBEsol relaxations and responses to fields and strains, for 3 phases, in our DFT code (96 atoms): 2,849 s on 8 vCPUs (AMD EPYC).", "the phases relaxed again in LDA, in our DFT code, with steps from PET-MAD (96 atoms): 242 s on 8 vCPUs (Intel Xeon).", "LDA relaxations and responses to fields and strains, for 3 phases, in our DFT code (96 atoms): 2,329 s on 8 vCPUs (AMD EPYC).", "HSE06 single points in our DFT code, with a search for lower electronic states (96 atoms): 5,344 s on 16 vCPUs (Intel Xeon)."]}